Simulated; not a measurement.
{"formula": "Y5Au2In", "space_group": "I4/mcm", "property": "magnetic moments under pressure", "method": {"name": "r²SCAN, from cells of slightly less and more volume with the shape and atoms relaxed, at 0 K", "program": "dft", "known_error": "In our tests of r²SCAN on three strongly magnetic metals, the net moment's fall with pressure was within 12% of the measured one in two of them, but three times too small in YFe₂, and in 29 crystals whose d ln m/d ln V was 1 or more, another meta-GGA found no magnetic order in half, and typically differed by a factor of two in the rest."}, "notes": ["The values leave out spin–orbit coupling."], "caution": "The crystal's structure or ground state is in some doubt; see the notes after the results.", "structure": {"cell": {"a": 8.054, "c": 13.293}, "sites": [["Y", "4c", 0, 0, 0], ["Y", "16l", 0.16, 0.66, 0.1407], ["Au", "8h", 0.3661, 0.8661, 0], ["In", "4a", 0, 0, 0.25]], "relaxed_in": "r²SCAN", "starting_structure": "a calculated one from the Alexandria database"}, "values": {"log_moment_slope_with_log_volume": -0.16, "hydrostatic_bulk_modulus_GPa": 59.0}, "ground_state": {"method": "r²SCAN", "program": "dft", "energy_above_hull_meV_per_atom": 27, "magnetic_order": "ferromagnetic", "kind_of_order_is_decided_in_this_method": false}, "notes_on_the_results": {"notes": ["With 2% less and more volume (steps of 0.02 in ln V), and the shape and atoms relaxed, in the same magnetic order, the pressure changes by +1.23 and −1.13 GPa, which is a bulk modulus of 59.0 GPa. Each 1% of volume changes a by 0.32% and c by 0.36%.", "The integral of the spin density's size, which is 0.11 μB per atom, changes by +0.08% when squeezed and by −0.56% when stretched, so d ln m/d ln V is −0.16. The net moment changes by +0.038 and −0.072 μB per formula unit.", "The remaining notes are on the crystal's structure and ground state.", "The magnetic order is undecided, since a rougher run with opposed spins, which are slight within the atomic spheres, ended near or below parallel spins and wasn't followed up. DFT often gives a metal weak moments that the real one lacks, so this one's may not be real."]}, "run_times": {"this_property": ["r²SCAN relaxation in a fixed cell, 7 runs (16 atoms, 200 k-points, spin-polarised): from 57 s (2 steps) to 3.8 min (3 steps) on 16 vCPUs (Intel Xeon), summing to 14 min."]}}